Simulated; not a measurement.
{"formula": "Ti6Ir2In", "space_group": "C2/m", "property": "Mössbauer parameters", "of": {"nucleus": "193Ir"}, "method": {"name": "r²SCAN", "program": "our DFT code", "known_error": "These runs use's own PAW data, which differ from the ground state's."}, "notes": ["Spin–orbit coupling is left out, which can move the gradients at and beside Ir and In. In our tests it moved some heavy elements' by next to nothing, and Bi's in Bi₂Se₃ by over half."], "values": {"sites": {"Ir": {"isomer_shift_mm_per_s": 1.6, "quadrupole_splitting_mm_per_s": 1.83, "Vzz_1e21_V_per_m2": 11.3, "asymmetry": 0.55, "Vzz_axis": "along b"}}}, "structure": {"cell": {"a": 13.839, "b": 3.102, "c": 7.269, "beta": 110.1}, "sites": [["Ti", "4i", 0.2266, 0, 0.3288], ["Ti", "4i", 0.3326, 0, 0.02], ["Ti", "4i", 0.4424, 0, 0.6508], ["Ir", "4i", 0.1122, 0, 0.6587], ["In", "2a", 0, 0, 0]], "relaxed_in": "r²SCAN", "starting_structure": "a calculated one from the Alexandria database"}, "ground_state": {"method": "r²SCAN", "program": "our DFT code", "energy_above_hull_meV_per_atom": 76, "magnetic_order": "none"}, "repeats": [{"of": "a Mössbauer calculation", "report": ["Mössbauer parameters of ¹⁹³Ir, by VASP in r²SCAN, for the crystal at rest and without moments. Every atom is held where it was in our DFT code's calculation of the quadrupole splitting.", "Ir: quadrupole splitting +1.63 mm/s, from Vzz = +10.2 along b and η = 0.48.", "Vzz is in 10²¹ V/m², and the splitting is for Q = +751 mb.", "Spin–orbit coupling is left out, which can move the gradients at and beside Ir and In.", "By ABINIT in r²SCAN, with every atom held where it was in our DFT code's calculation, the isomer shift of ¹⁹³Ir is +1.48 mm/s at Ir. ABINIT freezes the core electrons, so it has a straight-line calibration of its own, which misses 7 measured sites by 0.18 mm/s on average.", "ABINIT's shift is for our DFT code's structure, and comes from a line of its own, fitted to nearly the same measured crystals. The number of sites follows from the structure, which the repeat holds, so it isn't checked.", "In our repeats of about 150 crystals, VASP's gradients of over 10²¹ V/m² at Os to Hg differed in size from those of our DFT code by a median 19%, and were the larger four times in five."]}], "notes_on_the_results": {"notes": ["The parameters are for atoms at rest. Velocities are for the γ ray of 73 keV. The splitting has the sign of eQVzz, for the ground level's tabulated quadrupole moment Q of +751 mb (Stone, IAEA, INDC(NDS)-0833, 2021).", "By Löwdin's projections in our DFT code, Ir's d orbitals hold 7.98 electrons, and dxy + dx²−y² − (dxz + dyz)/2 − dz² is +0.03, with z along the axis of Vzz. These counts move charge from anions to cations, so they compare only between sites with like neighbours, and to about 0.03 electron. A positive imbalance makes Vzz more positive, but uneven p orbitals, which aren't counted, often outweigh it.", "The isomer shift is against Ir metal, from the density at the nucleus by a straight line that is fitted to the measured shifts of 7 sites. So few sites make the known error itself unsure, and five of them are complex ions, which we calculated in salts of our own choice."]}, "run_times": {"this_property": ["Our DFT code, r²SCAN single point with electric field gradients (9 atoms, 2,700 k-points): 45 s on 16 vCPUs (Intel Xeon).", "Our DFT code, r²SCAN single point with electric field gradients on a coarser k-mesh as a check (9 atoms, 1,323 k-points): 2.2 min on 4 vCPUs (Intel Xeon).", "Our DFT code, r²SCAN single point (9 atoms, 648 k-points): 27 s on 16 vCPUs (Intel Xeon).", "Together these used 28 vCPU-minutes."]}}